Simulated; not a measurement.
{"formula": "HfCo2Si2", "space_group": "I4/mmm", "property": "electron–phonon coupling and superconductivity", "method": {"name": "Harmonic phonons and their coupling to the electrons by linear response in PBEsol, with spin–orbit coupling, and then the isotropic Eliashberg equations, with an assumed μ* of 0.13, the conventional value (arXiv:cond-mat/9604124), which we take at the phonons' root mean square energy", "program": "dft", "known_error": "In our tests on 11 heavy superconductors it gave 0.4 to 3.4 times the measured transition temperatures, and typically 0.8 times."}, "notes": ["The mesh of phonons stands for a supercell 11 Å wide. The electrons' smearing of 0.4 eV, with which the phonons were calculated, can hide a weak charge-density wave. For the sums over the Fermi surface, the phonons and their coupling were interpolated onto a much denser mesh.", "A transition temperature of zero means that none was found down to 0.1 K.", "It's in PBEsol since we don't run r²SCAN's linear response with spin–orbit coupling."], "caution": "Some of these results are doubtful; see the notes after them.", "structure": {"cell": {"a": 3.7, "c": 9.545}, "sites": [["Hf", "2a", 0, 0, 0], ["Co", "4d", 0, 0.5, 0.25], ["Si", "4e", 0, 0, 0.3782]], "relaxed_in": "r²SCAN", "starting_structure": "a calculated one from the Materials Project"}, "values": {"electron_phonon_coupling_lambda": 0.22, "lambda_by_the_element_that_moves": {"Hf": 0.08, "Co": 0.08, "Si": 0.05}, "three_lowest_branches_share_of_lambda_percent": 38, "most_strongly_coupled_share_of_the_zone_that_gives_half_of_lambda_percent": 45, "superconducting_temperature_K": 0.0, "superconducting_temperature_at_other_mu_star_K": {"0.10": 0, "0.16": 0}, "superconducting_temperature_anisotropic_K": 0.0, "sommerfeld_coefficient_with_phonon_enhancement_mJ_per_K2_per_mol_of_formula_units": 6.3, "states_of_both_spins_at_fermi_level_per_eV_per_atom": 0.44, "plasma_energy_eV": 4.4, "root_mean_square_fermi_speed_1e6_m_per_s": 0.47, "coupling_weighted_logarithmic_mean_phonon_energy_meV": 21, "coupling_weighted_root_mean_square_phonon_energy_meV": 30, "lambda_times_mean_square_phonon_energy_meV2": 190, "phonon_energy_below_which_half_of_lambda_lies_meV": 19, "highest_phonon_energy_meV": 66}, "ground_state": {"method": "r²SCAN", "program": "dft", "energy_above_hull_meV_per_atom": 0, "magnetic_order": "none"}, "notes_on_the_results": {"notes": ["The values aren't for the structure given, but for the one to which it relaxes again in PBEsol without spin–orbit coupling, where its volume is 0.7% smaller.", "With an eighth of the points on the mesh for the Fermi surface, λ comes out 2% lower. The full mesh's density of states is within 3% of the converged one. The phonons' own mesh wasn't refined. The phonons were calculated directly at none of the wavevectors that would double the primitive cell, so an instability there could be missed."]}, "run_times": {"this_property": ["PBEsol single point, 2 runs (5 atoms): 4 s (147 k-points) and 9 s (1,600 k-points) on 4 vCPUs (Intel Xeon).", "PBEsol relaxation (5 atoms, 576 k-points, 6 steps): 17 s on 4 vCPUs (Intel Xeon).", "PBEsol+SOC DFPT electron–phonon coupling with its ground state, Boltzmann resistivity and Eliashberg equations (5 atoms, 9×9×9 k-mesh, 3×3×3 q-mesh, 22×22×22 fine k- and q-mesh): 45 min on 60 vCPUs (AMD EPYC).", "Together these used 45 vCPU-hours."]}}